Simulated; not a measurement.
{"formula": "YNiSb", "space_group": "F-43m", "property": "phonon spectrum", "method": {"name": "harmonic phonons by finite displacements in r²SCAN", "program": "The DFT code for the forces and phonopy 4.13 for the interpolation, with our own scripts for the force constants and sums", "known_error": "In our tests of r²SCAN on insulators without moments, the highest optical frequency at Γ, without any longitudinal shift, was typically 1.3% from the measured one (91 crystals) and the entropy at 298 K 1.2% (62), with nine in ten within about 6 and 4%, but one soft polar mode was 30% too low."}, "notes": ["The force constants are from frozen waves at 8 distinct wavevectors, on a superlattice that is at least 17 Å across.", "The LO–TO splitting is from Born charges and ε∞ found by perturbation theory with r²SCAN.", "The optical frequencies at Γ are without the shift of the longitudinal modes.", "The sums over the modes are given whether or not the crystal survives to each temperature, and leave out anharmonicity and thermal expansion.", "An instability between the calculated wavevectors could be missed, as could a weak one to a uniform strain.", "The Debye temperature is that of a Debye spectrum with the same mean frequency, and can lie far from the usual one, which rests on the sound waves.", "The dispersion's lines are in the reciprocal axes of the conventional cell, and run from Γ up to the wave that doubles the primitive cell. A point with * is interpolated, which is least sure for the lowest branches, and can make a real mode imaginary. At ζ = 0 the longitudinal modes have their shift for that direction.", "The values leave out spin–orbit coupling."], "caution": "The crystal's structure or ground state is in some doubt; see the notes after the results.", "values": {"has_imaginary_modes": false, "highest_frequency_cm-1": 211, "optical_frequencies_at_gamma_cm-1": [166, 166, 166, 198, 198, 198], "highest_longitudinal_frequency_at_gamma_cm-1": 210, "frequencies_at_zone_boundary_cm-1": {"X": [96, 96, 96, 145, 145, 170, 200, 200, 207], "L": [111, 111, 143, 143, 147, 169, 186, 186, 193]}, "dispersion_cm-1": {"(ζ, 0, 0)": {"ζ = 0": [0, 0, 0, 166, 166, 169, 198, 198, 210], "ζ = 1/4*": [34, 34, 69, 164, 164, 165, 199, 199, 206], "ζ = 1/2": [64, 64, 126, 146, 159, 159, 200, 200, 200], "ζ = 3/4*": [86, 86, 113, 150, 150, 161, 200, 200, 202], "ζ = 1": [96, 96, 96, 145, 145, 170, 200, 200, 207]}, "(ζ, ζ, 0)": {"ζ = 0": [0, 0, 0, 166, 166, 169, 198, 198, 210], "ζ = 1/4*": [48, 61, 88, 160, 162, 167, 190, 199, 208], "ζ = 1/2": [84, 111, 138, 143, 154, 160, 185, 190, 204], "ζ = 3/4*": [95, 111, 115, 139, 151, 169, 192, 193, 206], "ζ = 1": [96, 96, 96, 145, 145, 170, 200, 200, 207]}, "(ζ, ζ, ζ)": {"ζ = 0": [0, 0, 0, 166, 166, 169, 198, 198, 210], "ζ = 1/8*": [35, 35, 54, 165, 165, 168, 196, 196, 211], "ζ = 1/4": [68, 68, 102, 160, 160, 164, 192, 192, 209], "ζ = 3/8*": [96, 96, 137, 151, 151, 162, 187, 187, 201], "ζ = 1/2": [111, 111, 143, 143, 147, 169, 186, 186, 193]}}, "density_of_states": {"bin_width_cm-1": 20, "percent_of_modes": [0, 0, 1, 3, 10, 11, 9, 20, 12, 23, 10]}, "mean_frequency_cm-1": 151, "mean_frequency_by_element_cm-1": {"Y": 162, "Ni": 155, "Sb": 135}, "debye_temperature_of_the_mean_frequency_K": 289, "widest_gap_cm-1": 7, "branch_groups": [{"branches": 6, "range_cm-1": [0, 171], "kinetic_energy_percent": {"Sb": 42, "Ni": 38, "Y": 20}}, {"branches": 3, "range_cm-1": [178, 211], "kinetic_energy_percent": {"Y": 60, "Ni": 24, "Sb": 16}}], "zero_point_energy_meV_per_atom": 28.0, "vibrational_free_energy_meV_per_atom": {"50 K": 28, "100 K": 24, "200 K": 4, "298 K": -26, "600 K": -164, "1000 K": -407}, "vibrational_entropy_J_per_K_mol_atoms": {"50 K": 2.9, "100 K": 11.4, "200 K": 25.4, "298 K": 34.6, "600 K": 51.6, "1000 K": 64.3}, "isochoric_heat_capacity_J_per_K_mol_atoms": {"50 K": 7.2, "100 K": 17.0, "200 K": 22.5, "298 K": 23.8, "600 K": 24.7, "1000 K": 24.8}, "isochoric_specific_heat_at_298_K_J_per_g_K": 0.265, "mean_on_site_force_constant_N_per_m": {"Y": 148, "Ni": 87, "Sb": 142}, "rms_displacement_along_one_axis_at_298_K_Å": {"Y": 0.072, "Ni": 0.084, "Sb": 0.07}, "rms_displacement_along_one_axis_at_0_K_Å": {"Y": 0.037, "Ni": 0.045, "Sb": 0.034}}, "structure": {"cell": {"a": 6.33}, "sites": [["Y", "4a", 0, 0, 0], ["Ni", "4c", 0.25, 0.25, 0.25], ["Sb", "4b", 0.5, 0.5, 0.5]], "relaxed_in": "r²SCAN", "starting_structure": "a measured one from the Crystallography Open Database"}, "ground_state": {"method": "r²SCAN", "program": "dft", "energy_above_hull_meV_per_atom": 0, "magnetic_order": "none"}, "notes_on_the_results": {"notes": ["The zone's boundary is listed only where a wave doubles the cell. The softest mode there has 60% of its kinetic energy on Sb and 40% on Y, and moves the atoms mostly along the wavevector.", "The remaining notes are on the crystal's structure and ground state.", "Without spin–orbit coupling, a narrow gap in r²SCAN of a compound of Sb, Te, Hg or Tl can be too wide as well as too narrow."]}, "run_times": {"this_property": ["r²SCAN single point, 3 runs (3 atoms, 1,024 k-points): 7 to 26 s each on 4 vCPUs (AMD EPYC), summing to 58 s.", "r²SCAN single point, 21 runs: from 14 s (6 atoms, 512 k-points) to 55 s (12 atoms, 256 k-points) on 16 vCPUs, summing to 11 min.", "r²SCAN DFPT permittivity and Born charges with their ground state (3 atoms, 7×7×7 k-mesh, further k-points of its own for the field's response): 15 s on 4 vCPUs (AMD EPYC).", "phonopy, phonon spectrum and thermal properties from given force constants (3 atoms): 2 s on 4 vCPUs (AMD EPYC).", "phonopy, phonon density of states from given force constants (3 atoms): 2 s on 4 vCPUs (AMD EPYC).", "phonopy, phonon dispersion from given force constants (3 atoms): 2 s on 4 vCPUs (AMD EPYC).", "Together these used 2.9 vCPU-hours."]}}